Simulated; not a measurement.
{"formula": "HfNb3O6", "space_group": "R-3", "property": "refractive index and optical absorption", "method": {"name": "r²SCAN by independent particles, moved to HSE06's gap, without excitons, local fields, phonons or spin–orbit coupling", "program": "dft", "known_error": "In our tests on 54 crystals with direct gaps over 1.2 eV, it missed the refractive index measured below the gap by 3% on average, while Abbe numbers were about a quarter too high, and absorption near the edge was often only half the measured."}, "notes": ["The onsets share the error of HSE06's gap. In our tests on 150 semiconductors to which it gave 1 to 4 eV, HSE06 missed the measured gap by 0.3 eV on average, and was up to about 1 eV too narrow in ionic ones.", "Coordinates of k are in the reciprocal axes of the conventional cell.", "The remaining notes are on the crystal's structure and ground state.", "The gap in r²SCAN is typically 20 to 30% too narrow, by our tests."], "structure": {"cell": {"a": 8.152, "c": 14.552}, "sites": [["Hf", "6c", 0, 0, 0.2246], ["Nb", "18f", 0.0212, 0.21, 0.4226], ["O", "18f", 0.0222, 0.204, 0.6726], ["O", "18f", 0.0818, 0.5044, 0.8305]], "relaxed_in": "r²SCAN", "starting_structure": "a guess, made by putting other elements into another crystal's structure, and relaxing or resizing it with learned potentials"}, "values": {"refractive_index_at_long_wavelengths": 2.65, "electronic_permittivity": 7.01, "refractive_index_at_589_nm": 2.99, "refractive_index_at_589_nm_by_polarisation": {"across c": 2.97, "along c": 3.03}, "birefringence_at_long_wavelengths": 0.022, "birefringence_at_589_nm": 0.062, "abbe_number": null, "onset_of_direct_absorption_at_1_per_μm_eV": 2.23, "onset_above_band_gap_eV": 0.23, "onset_of_direct_absorption_at_10_per_μm_eV": 2.96, "direct_absorption_at_589_nm_per_μm": 0, "efficiency_of_an_ideal_solar_cell_0.5_μm_thick_by_direct_absorption_percent": 15.4}, "ground_state": {"method": "r²SCAN", "program": "dft", "energy_above_hull_meV_per_atom": 0, "magnetic_order": "none"}, "notes_on_the_results": {"notes": ["Every transition is moved up by 0.73 eV, which makes the least direct gap 2.23 eV, as in HSE06. The band gap in HSE06 is 2.00 eV, and without phonons nothing is absorbed between the two.", "The transition across r²SCAN's least direct gap, at a point near k = (0.09, 0.18, 1.43), is weak: its Kane energy 2|p|²/m is 0.09 eV, as a mean over polarisations (0.01 across c and 0.24 along c). The first transition at that point whose mean Kane energy is 1 eV or more lies 1.44 eV higher.", "The polarisations' onsets lie close together: their spread, from where one reaches 1 per μm to where all do, is 0.03 eV.", "Up to 9 eV, the mean ε₂, smoothed, has peaks of 13 at 3.7 eV, 8.6 at 5.5 eV and 6.6 at 6.9 eV.", "The mean index rises by 0.2720 from 656 to 486 nm, for an Abbe number of 7.3, which doesn't count, since the crystal absorbs at or near those wavelengths.", "Sunlight (AM1.5G) offers 14.5 mA/cm² above the band gap of 2.00 eV, of which a film 500 nm thick on a mirror, with no reflection at its front, absorbs 9.9. With only the radiative loss of a perfect absorber with that gap, a film's efficiency would be 15.4%."]}, "run_times": {"this_property": ["HSE06 single point with band energies (20 atoms, 4×4×4 k-mesh, bands at 1 k-point): 58 s on 16 vCPUs (AMD EPYC).", "r²SCAN single point with independent-particle optics, 2 runs (20 atoms, 4×4×4 k-mesh): 18 s (1 k-point for the optics, 66 empty bands) and 6.3 min (100 empty bands) on 4 vCPUs (AMD EPYC).", "Together these used 42 vCPU-minutes."]}}